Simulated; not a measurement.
{"formula": "LiSrScCl6", "space_group": "P-31c", "property": "orbital make-up of the electronic states", "method": {"name": "r²SCAN+rVV10, with Löwdin's projections of the states", "program": "our DFT code", "known_error": "In our tests on 61 crystals, our DFT code and VASP agreed within 0.05 eV on a centre and 1 point on a share nine times in ten, but another choice of orbitals often changes a share by 10 to 60% of itself, and typically moves a centre by 0.1 eV, or by 0.3 for an early metal's d and 0.7 for a metal's p."}, "notes": ["Our DFT code projects the states on free atoms' orbitals, made orthogonal by Löwdin's method, and our own script averages over energy, so counts and shares are approximate.", "A shell's centre is the mean energy of the middle 80% of its filled states, over all its element's atoms, and its marks are the means around their 10% and 90% points. Its count includes its share of the bonds, so a formally empty shell has one too.", "Energies are from the valence-band top, and states are counted down to −17 eV. A shell may have gaps between its marks, so its centre is a mean and needn't be a level. Weight in a distant band can pull a mark far out, and the centre too.", "The shares of the highest filled and the lowest empty state are means over any states that are degenerate with them. Those within 0.3 eV can differ, since a flatter band nearby can outweigh that state.", "The rest of the states lies in shells that aren't named, such as most elements' outer s, or in no orbital, as between the atoms. Most metals' empty p shells aren't projected on, so their neighbours' counts and shares take in part of that weight.", "The empty d shell of Sr is projected on for the shares, and not for the counts.", "The d shells of Sr and Sc are wide enough to take in part of the neighbours' states, so their weight in the filled states can be too high.", "The remaining notes are on the crystal's structure and ground state.", "The gap of a halide in r²SCAN+rVV10 is typically 25 to 35% too narrow, by our tests."], "values": {"filled_shells": {"Sc 3d": {"electrons_per_atom": 1.5, "centre_eV": null, "lower_mark_eV": null, "upper_mark_eV": -1.0}, "Cl 3p": {"electrons_per_atom": 5.6, "centre_eV": -1.22, "lower_mark_eV": -2.4, "upper_mark_eV": -0.2}}, "shares_within_0.3_eV_of_the_valence_band_top_percent": {"Cl 3p": 98, "Sr 4d": 1, "Sc 3d": 1, "the rest": 1}, "shares_within_0.3_eV_of_the_conduction_band_bottom_percent": {"Sc 3d": 87, "Cl 3p": 8, "Sr 4d": 1, "the rest": 3}, "shares_of_the_highest_filled_state_percent": {"Cl 3p": 99, "Sr 4d": 1}, "shares_of_the_lowest_empty_state_percent": {"Sc 3d": 87, "Cl 3p": 5, "Sr 4d": 3, "the rest": 5}}, "structure": {"cell": {"a": 6.485, "c": 12.416}, "sites": [["Li", "2c", "1/3", "2/3", 0.25], ["Sr", "2b", 0, 0, 0], ["Sc", "2d", "2/3", "1/3", 0.25], ["Cl", "12i", 0.0059, 0.3655, 0.6355]], "relaxed_in": "r²SCAN+rVV10", "starting_structure": "a calculated one from the Alexandria database"}, "ground_state": {"method": "r²SCAN+rVV10", "program": "our DFT code", "energy_above_hull_meV_per_atom": 16, "magnetic_order": "none"}, "notes_on_the_results": {"notes": ["Part of Sc 3d lies far down, among the s bands, which pull its lower mark down to −10.5 eV, and can pull its centre too, which comes out at −2.40 eV, so neither is given as a value."]}, "run_times": {"this_property": ["Our DFT code, r²SCAN+rVV10 single point with density of states, 2 runs (18 atoms, 75 k-points, 500-point k-mesh for the density of states): 29 to 37 s each on 16 vCPUs (Intel Xeon).", "Of these, the runs added for the analysis of the shells (methods run: r²SCAN+rVV10) used 9.9 vCPU-minutes.", "Of these, the runs added for the analysis of the band edges (methods run: r²SCAN+rVV10) used 7.7 vCPU-minutes.", "A calculation may also rest on runs that weren't added for it."]}}